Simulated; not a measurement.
{"material": "amorphous SiO₂/largely crystalline HfO₂ with an oxide layer of 75% Ba and 25% Sr", "family": "dipole layers between amorphous silica and largely crystalline hafnia", "design": {"dopant": "Sr", "codopant": "Ba", "share": 75}, "added_cations_1e14_per_cm2": {"Ba": 5.44, "Sr": 1.81}, "method": "Learned potentials made this structure. NEP89 quenched the two films, and PET-MAD relaxed them, and then, with every mass set to 25 u, melted the middle of the stack at 5000 K, held it at 3200 K for 4.5 ps, cooled it to 1400 K in 9 ps and then to 100 K, and relaxed it. r²SCAN at 500 eV (PAW, Γ point, dipole correction) then relaxed it for up to 12 steps, towards 0.12 eV/Å. Atoms tagged 0 stayed where the potentials put them, and those tagged 2 moved as one body. The undoped stacks' and crystalline oxides' values were calculated beforehand in the DFT code, with the same PAW files. A threshold shift is the vacuum step of a blank, which is the same stack with a layer of HfO₂, less this stack's.", "check_against_measurements": "This method missed its check: for six elements, differences between mean shifts were 0.32 V off, where 0.25 was allowed and predicting no change gives 0.44. That supports a large change's direction, and not its size. The other quantities are unchecked. No measured shift was compared for Ba. Measured with Sr alone, in other stacks: the most negative of five caps of unknown dose (Kirsch et al., Applied Physics Letters, 2008), whose shifts were 0.25 to 0.6 V in size (Sivasubramani et al., VLSI Symposium 2007).", "limits": "There is no silicon channel, gate metal or fixed charge, and the layer was put at the interface by hand. The potentials have no explicit long-range electrostatics. PET-MAD's energies favour large dipoles more than r²SCAN's do, so it probably exaggerates differences between layers. The slab's free faces can set its gap. The melt's height is fixed by an assumed volume for each oxide, which the added thickness mostly repeats.", "note": "This is one small glass. Its step scatters from glass to glass by 0.6 to 1.2 V, depending on the layer, so only the mean of many is a prediction. A state's shares are as the DFT code divides it among the atoms, and another division would give other shares.", "zero_of_the_shifts": "The blank only adds HfO₂ to HfO₂, which should shift nothing, yet its vacuum step lies 0.26 ± 0.05 V from that of the stack with no layer, for an unknown cause. So the zero of these shifts is unsure by about that much, and those from the blank were mostly more negative than the measured ones.", "threshold_shift_of_all_cells_V": {"mean": -1.369, "standard_error": 0.078, "cells": 128, "mean_from_the_stack_with_no_layer": -1.104}, "r2SCAN": {"vacuum_step_hafnia_less_silica_eV": 0.989, "slab_gap_eV": 3.216, "highest_filled_state_shares": {"Si": 0.0, "O": 0.95, "Hf": 0.05, "Ba": 0.0, "Sr": 0.0}, "lowest_empty_state_shares": {"Si": 0.23, "O": 0.71, "Hf": 0.0, "Ba": 0.03, "Sr": 0.04}, "threshold_shift_V": -2.516, "largest_force_left_eV_per_angstrom": 0.087, "dopants": {"Ba": {"effective_coordination_number": 5.66, "oxygen_bond_angstrom": 2.703, "share_of_its_oxygens_on_Si": 0.63, "share_of_its_oxygens_on_Hf": 0.48}, "Sr": {"effective_coordination_number": 5.19, "oxygen_bond_angstrom": 2.587, "share_of_its_oxygens_on_Si": 0.27, "share_of_its_oxygens_on_Hf": 0.73}}, "Si_O_Si_bridges": 42, "oxygens_on_one_Si": 12, "O_O_bonds": 0}, "structure_from_the_learned_potentials": {"cell_angstrom": [10.5, 10.5, 30.0], "elements": "Si Si O O Si O Si O Si Si O O O O O O Si O O Si O O Si O O O O O Si O O O O Si O O Si Si O O Si O Si Si O O Si Si O O O O O O Si O O O O O O O Si O O Si O Si Si O O Si O O O Hf Hf O Hf Hf O Hf Hf O O O O O O Hf O O O O O O O O O Hf Hf O O O Hf Hf O O O Hf O O O O Hf O Hf O O Hf Hf O Hf Hf Hf Hf O O O O O Hf O Hf O O O O O Hf O O O Hf O O O Ba Ba O Ba O O Ba O Ba Sr Ba Sr O", "tags": "1010111100011110001000011011000000011001111000111010100111000110000100011122122211121221221112212221211211121222212111221211212111222211212111221111111111111111", "positions_angstrom": [[1.991, 6.247, 15.797], [3.743, 7.962, 6.344], [8.567, 8.125, 15.069], [6.683, 7.696, 8.239], [9.743, 9.25, 14.782], [0.957, 10.176, 9.016], [9.117, 9.428, 12.046], [2.713, 5.64, 9.429], [7.82, 4.75, 7.397], [2.595, 2.684, 7.673], [5.491, 1.182, 6.51], [2.504, 2.896, 12.158], [8.668, 6.105, 11.842], [5.073, 2.923, 12.721], [5.862, 10.087, 10.832], [7.615, 5.301, 8.915], [2.109, 6.927, 8.653], [10.08, 1.79, 8.51], [6.354, 6.687, 10.727], [6.416, 6.373, 9.123], [4.412, 10.348, 8.472], [3.906, 3.559, 7.993], [4.159, 0.345, 6.936], [8.821, 0.499, 12.186], [7.738, 8.615, 12.154], [9.396, 4.462, 7.234], [10.177, 8.941, 13.211], [4.155, 1.491, 10.617], [6.806, 7.455, 6.627], [1.114, 6.364, 7.521], [6.284, 1.548, 9.007], [2.072, 2.208, 9.11], [2.573, 7.153, 5.492], [4.028, 4.717, 9.114], [5.128, 5.672, 8.461], [2.715, 7.427, 16.741], [0.112, 8.84, 9.352], [6.64, 1.864, 7.441], [7.368, 5.939, 6.372], [2.316, 6.446, 14.233], [0.908, 2.568, 12.09], [0.282, 9.368, 15.945], [9.2, 1.421, 13.54], [9.496, 8.738, 6.699], [3.752, 9.564, 6.044], [1.523, 3.654, 7.0], [4.034, 2.818, 11.525], [0.818, 1.248, 9.426], [4.382, 4.114, 10.558], [0.493, 5.216, 5.304], [6.558, 6.656, 16.032], [6.892, 3.44, 7.164], [0.073, 3.871, 11.731], [9.544, 8.254, 8.26], [1.056, 6.641, 5.929], [1.243, 7.726, 9.75], [9.79, 9.037, 10.677], [0.611, 1.369, 11.003], [3.296, 7.754, 7.908], [2.926, 1.389, 6.783], [8.011, 1.134, 7.044], [0.296, 1.874, 13.482], [7.386, 7.026, 11.985], [10.473, 7.84, 5.747], [5.292, 7.533, 6.011], [9.605, 1.288, 7.016], [10.063, 10.273, 6.634], [5.207, 0.519, 9.772], [0.107, 3.94, 6.296], [7.954, 8.522, 6.157], [10.096, 2.412, 5.907], [6.983, 7.658, 14.846], [4.665, 1.231, 16.077], [8.53, 6.559, 19.268], [1.844, 4.024, 22.879], [8.564, 0.523, 24.261], [8.58, 2.892, 18.57], [4.562, 7.529, 22.685], [3.317, 0.526, 24.27], [5.978, 2.275, 23.16], [6.134, 9.002, 14.845], [6.686, 5.664, 17.868], [5.739, 2.23, 17.319], [9.815, 4.028, 22.675], [0.857, 2.161, 21.0], [9.814, 0.526, 22.679], [4.613, 2.279, 24.637], [5.86, 9.246, 21.039], [4.563, 0.529, 22.683], [0.731, 5.776, 23.161], [0.429, 5.961, 21.008], [6.896, 3.86, 19.133], [2.447, 10.014, 18.322], [9.812, 7.527, 22.676], [1.843, 7.528, 22.88], [8.523, 9.582, 20.241], [9.861, 2.278, 24.635], [7.421, 9.276, 24.684], [7.421, 5.771, 24.69], [9.672, 7.654, 20.549], [5.978, 9.276, 23.163], [7.727, 1.916, 17.079], [4.47, 2.773, 18.798], [2.171, 2.276, 24.696], [2.013, 8.103, 18.507], [10.053, 0.58, 20.453], [3.199, 4.233, 20.433], [2.172, 9.276, 24.695], [0.04, 7.846, 18.683], [3.316, 7.526, 24.272], [7.093, 0.525, 22.869], [4.563, 4.033, 22.685], [1.843, 0.526, 22.882], [6.079, 0.47, 18.671], [0.73, 2.275, 23.164], [5.719, 2.111, 21.065], [10.073, 5.802, 18.003], [5.98, 5.778, 21.111], [9.862, 9.272, 24.635], [8.567, 7.522, 24.262], [1.221, 4.142, 20.292], [7.42, 2.273, 24.684], [6.806, 0.446, 20.475], [5.211, 7.449, 20.269], [0.73, 9.275, 23.164], [3.274, 4.399, 18.091], [7.093, 4.026, 22.87], [0.527, 9.296, 20.959], [1.929, 2.983, 18.543], [6.201, 7.665, 18.561], [7.09, 7.524, 22.877], [3.316, 4.025, 24.271], [9.862, 5.773, 24.632], [8.566, 4.023, 24.26], [8.366, 1.776, 20.358], [2.758, 4.82, 16.18], [4.613, 5.776, 24.647], [1.66, 5.645, 18.652], [2.17, 5.776, 24.691], [5.205, 4.009, 20.444], [10.1, 4.075, 19.083], [8.475, 4.78, 17.275], [4.615, 9.278, 24.641], [5.976, 5.773, 23.168], [10.021, 1.074, 18.524], [9.013, 0.27, 14.707], [3.367, 7.86, 19.867], [1.457, 1.212, 16.695], [0.754, 6.302, 12.317], [4.824, 5.543, 18.913], [4.774, 4.889, 14.435], [0.414, 6.156, 16.191], [5.502, 4.197, 16.776], [4.727, 9.239, 16.929], [8.132, 2.57, 13.464], [6.0, 0.503, 13.222], [3.2, 1.127, 20.207], [8.386, 9.686, 17.557], [8.183, 3.797, 11.381], [6.671, 6.758, 13.452]]}, "structure_after_r2SCAN": {"cell_angstrom": [10.5, 10.5, 30.0], "elements": "Si Si O O Si O Si O Si Si O O O O O O Si O O Si O O Si O O O O O Si O O O O Si O O Si Si O O Si O Si Si O O Si Si O O O O O O Si O O O O O O O Si O O Si O Si Si O O Si O O O Hf Hf O Hf Hf O Hf Hf O O O O O O Hf O O O O O O O O O Hf Hf O O O Hf Hf O O O Hf O O O O Hf O Hf O O Hf Hf O Hf Hf Hf Hf O O O O O Hf O Hf O O O O O Hf O O O Hf O O O Ba Ba O Ba O O Ba O Ba Sr Ba Sr O", "tags": "1010111100011110001000011011000000011001111000111010100111000110000100011122122211121221221112212221211211121222212111221211212111222211212111221111111111111111", "positions_angstrom": [[1.486, 5.779, 15.642], [3.743, 7.962, 6.344], [8.325, 7.81, 15.082], [6.683, 7.696, 8.239], [9.632, 8.792, 14.892], [0.89, 10.157, 9.054], [9.063, 9.158, 12.131], [2.702, 5.629, 9.406], [7.82, 4.75, 7.397], [2.595, 2.684, 7.673], [5.491, 1.182, 6.51], [2.469, 2.816, 12.19], [8.423, 5.858, 11.906], [5.128, 2.862, 12.634], [5.882, 10.138, 10.876], [7.615, 5.301, 8.915], [2.109, 6.927, 8.653], [10.08, 1.79, 8.51], [6.232, 6.67, 10.702], [6.416, 6.373, 9.123], [4.412, 10.348, 8.472], [3.906, 3.559, 7.993], [4.159, 0.345, 6.936], [8.865, 0.234, 12.301], [7.646, 8.424, 12.176], [9.396, 4.462, 7.234], [10.06, 8.557, 13.298], [4.098, 1.471, 10.563], [6.806, 7.455, 6.627], [1.114, 6.364, 7.521], [6.284, 1.548, 9.007], [2.072, 2.208, 9.11], [2.573, 7.153, 5.492], [4.028, 4.717, 9.114], [5.128, 5.672, 8.461], [2.278, 6.935, 16.546], [0.082, 8.807, 9.4], [6.64, 1.864, 7.441], [7.368, 5.939, 6.372], [1.898, 5.995, 14.094], [0.862, 2.417, 12.188], [0.145, 8.759, 16.082], [9.236, 1.088, 13.673], [9.496, 8.738, 6.699], [3.752, 9.564, 6.044], [1.523, 3.654, 7.0], [3.999, 2.767, 11.51], [0.812, 1.242, 9.444], [4.307, 4.09, 10.562], [0.493, 5.216, 5.304], [6.201, 6.386, 15.982], [6.892, 3.44, 7.164], [-0.102, 3.64, 11.885], [9.544, 8.254, 8.26], [1.056, 6.641, 5.929], [1.253, 7.722, 9.743], [9.765, 8.823, 10.748], [0.632, 1.284, 11.02], [3.296, 7.754, 7.908], [2.926, 1.389, 6.783], [8.011, 1.134, 7.044], [0.317, 1.608, 13.548], [7.204, 6.863, 12.022], [10.473, 7.84, 5.747], [5.292, 7.533, 6.011], [9.605, 1.288, 7.016], [10.063, 10.273, 6.634], [5.207, 0.519, 9.786], [0.107, 3.94, 6.296], [7.954, 8.522, 6.157], [10.096, 2.412, 5.907], [6.718, 7.409, 14.865], [4.312, 0.908, 15.761], [7.892, 6.172, 19.043], [1.093, 3.653, 22.734], [7.813, 0.152, 24.116], [7.983, 2.53, 18.455], [3.811, 7.158, 22.541], [2.566, 0.154, 24.126], [5.227, 1.904, 23.015], [5.967, 8.814, 14.937], [6.175, 5.332, 17.838], [5.186, 1.909, 17.157], [9.064, 3.656, 22.53], [0.158, 1.791, 20.874], [9.062, 0.155, 22.534], [3.862, 1.908, 24.492], [5.086, 8.894, 20.875], [3.812, 0.158, 22.538], [-0.02, 5.404, 23.016], [-0.272, 5.591, 20.856], [6.299, 3.503, 19.029], [1.917, 9.739, 18.083], [9.061, 7.156, 22.531], [1.092, 7.156, 22.736], [7.825, 9.213, 20.102], [9.11, 1.907, 24.49], [6.67, 8.905, 24.54], [6.669, 5.4, 24.545], [9.03, 7.274, 20.4], [5.227, 8.904, 23.018], [7.158, 1.528, 16.948], [3.84, 2.43, 18.591], [1.419, 1.905, 24.551], [1.32, 7.86, 18.084], [9.362, 0.21, 20.348], [2.564, 3.914, 20.279], [1.42, 8.905, 24.55], [-0.593, 7.472, 18.535], [2.564, 7.154, 24.128], [6.342, 0.154, 22.724], [3.812, 3.662, 22.54], [1.092, 0.154, 22.738], [5.446, 0.121, 18.51], [-0.021, 1.904, 23.019], [5.015, 1.723, 20.905], [9.496, 5.412, 17.85], [5.254, 5.43, 20.962], [9.111, 8.901, 24.49], [7.816, 7.151, 24.117], [0.579, 3.762, 20.208], [6.668, 1.902, 24.539], [6.123, 0.055, 20.338], [4.436, 7.087, 20.108], [-0.022, 8.904, 23.019], [2.609, 4.066, 18.011], [6.342, 3.654, 22.725], [-0.184, 8.92, 20.822], [1.287, 2.615, 18.486], [5.552, 7.323, 18.487], [6.338, 7.152, 22.732], [2.564, 3.654, 24.127], [9.111, 5.402, 24.487], [7.815, 3.652, 24.115], [7.679, 1.389, 20.2], [2.202, 4.333, 16.04], [3.862, 5.405, 24.502], [1.01, 5.259, 18.497], [1.419, 5.405, 24.547], [4.567, 3.635, 20.292], [9.48, 3.714, 18.986], [7.922, 4.356, 17.138], [3.864, 8.907, 24.496], [5.225, 5.402, 23.023], [9.413, 0.704, 18.415], [9.143, -0.08, 14.841], [2.657, 7.535, 19.472], [0.855, 0.992, 16.628], [0.525, 6.096, 12.114], [4.223, 5.162, 18.728], [4.367, 4.72, 14.447], [-0.091, 5.753, 16.025], [5.107, 3.859, 16.596], [4.194, 8.89, 16.818], [8.124, 2.193, 13.731], [5.848, 0.41, 13.473], [2.57, 0.713, 20.084], [7.757, 9.369, 17.46], [7.9, 3.528, 11.805], [6.388, 6.613, 13.421]]}, "run_times": ["melt and quench of 2 cells with the learned potential PET-MAD, 64 runs (160 atoms): 3,698 to 8,943 s each on 4 vCPUs (AMD EPYC, Intel Xeon).", "r²SCAN relaxation, 128 runs (160 atoms): 133 to 767 s each on 16 vCPUs (AMD EPYC, Intel Xeon).", "HSE06 single point, 4 runs (160 atoms): 456 to 1,087 s each on 16 vCPUs (AMD EPYC, Intel Xeon)."]}